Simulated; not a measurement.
{"formula": "AuIn", "space_group": "Cmcm", "property": "Mössbauer parameters", "of": {"nucleus": "197Au"}, "method": {"name": "r²SCAN", "program": "dft", "known_error": "Those of linear gold(I) were 11 to 38% too small, and those of square-planar gold(III) up to 1.9 mm/s off, most of all where the measured one is near zero."}, "notes": ["Spin–orbit coupling is left out, which can move the gradients at and beside Au and In. In our tests it moved some heavy elements' by next to nothing, and Bi's in Bi₂Se₃ by over half.", "The line was fitted to shifts from −1.47 to +2.45 mm/s, so one outside that range may be further off."], "structure": {"cell": {"a": 3.661, "b": 10.693, "c": 4.298}, "sites": [["Au", "4c", 0, 0.0908, 0.25], ["In", "4c", 0, 0.3531, 0.25]], "relaxed_in": "r²SCAN", "starting_structure": "a calculated one from the Alexandria database"}, "values": {"sites": {"Au": {"isomer_shift_mm_per_s": null, "quadrupole_splitting_mm_per_s": 1.57, "Vzz_1e21_V_per_m2": 14.8, "asymmetry": 0.06, "Vzz_axis": "along a"}}}, "ground_state": {"method": "r²SCAN", "program": "dft", "energy_above_hull_meV_per_atom": 8, "magnetic_order": "none"}, "notes_on_the_results": {"notes": ["The parameters are for atoms at rest. Velocities are for the γ ray of 77.3 keV. The splitting has the sign of eQVzz, for the ground level's tabulated quadrupole moment Q of +547 mb (Stone, IAEA, INDC(NDS)-0833, 2021).", "At Au the isomer shift comes out as +3.53 mm/s.", "By Löwdin's projections in the DFT code, Au's d orbitals hold 9.65 electrons, and dxy + dx²−y² − (dxz + dyz)/2 − dz² is −0.02, with z along the axis of Vzz. These counts move charge from anions to cations, so they compare only between sites with like neighbours, and to about 0.03 electron. A positive imbalance makes Vzz more positive, but uneven p orbitals, which aren't counted, often outweigh it.", "The isomer shift is against a source in Pt, from the density at the nucleus by a straight line that is fitted to the measured shifts of 12 sites. It misses those by nearly a fifth of their range, so the shift isn't given as a value.", "The remaining notes are on the crystal's structure and ground state.", "The crystal's relaxation began in space group P2_1/m with 4 atoms in the primitive cell, and ended within 0.03 Å of the higher symmetry of space group Cmcm.", "The crystal lies 8 meV per atom above another structure of this formula, one from our own calculations in space group Cmcm too but with its atoms arranged differently."]}, "run_times": {"this_property": ["r²SCAN single point with electric field gradients (4 atoms, 11,880 k-points): 2.1 min on 16 vCPUs (Intel Xeon).", "r²SCAN single point with electric field gradients on a coarser k-mesh as a check (4 atoms, 4,576 k-points): 2.0 min on 4 vCPUs (Intel Xeon).", "r²SCAN single point (4 atoms, 2,400 k-points): 15 s on 16 vCPUs (AMD EPYC).", "Together these used 46 vCPU-minutes."]}}